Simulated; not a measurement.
{"formula": "Si", "space_group": "I-43m", "property": "second-order optical susceptibility", "method": {"name": "r²SCAN perturbation theory to third order, for the electrons at low frequency with the ions held", "program": "The DFT code, with our own scripts for the figures over directions", "known_error": "In our tests on CdTe, ZnGeP₂, GaAs and ZnO, whose gaps in r²SCAN are under 1.5 eV, the largest entries were 1.2, 1.2, 1.35 and 3.2 times those measured with infrared light (ZnO's by Zu et al., arXiv:2304.14532), and a smaller entry was far rougher."}, "notes": ["The response has local fields but no excitons, and keeps r²SCAN's own gap, which is about 1.6 eV on its k-mesh, though a mesh can miss the band edges.", "d is half of χ⁽²⁾, in Voigt's notation with x, y and z along a, b and c. Symmetry, and Kleinman's at low frequency, gives the entries that aren't listed, and all change sign in the inverted crystal.", "A powder's d is Kurtz and Perry's root mean square over orientations, which ignores phase matching. The largest d is a size, without its sign.", "A direction in square brackets is a lattice vector's.", "The remaining notes are on the crystal's structure and ground state.", "The gap in r²SCAN is typically 20 to 30% too narrow, by our tests."], "caution": "The crystal's structure or ground state is in some doubt; see the notes after the results.", "values": {"powder_d_pm_per_V": 16.1, "largest_d_with_pump_and_harmonic_polarised_alike_pm_per_V": 22.0, "light_polarised_for_that_d": "along [111]", "d_pm_per_V": {"d14": -19.1}, "refractive_index": 3.296, "miller_ratio_pm_per_V": 0.017}, "measured": ["Measured on Si (Fd-3m): refractive index 3.4 (infrared).", "Measured on Si (amorphous): refractive index 3.6 (at 1060 nm, 298 K).", "Measured on Si (Fd-3m): refractive index 3.42 (at 4000 nm)."], "structure": {"cell": {"a": 10.061}, "sites": [["Si", "2a", 0, 0, 0], ["Si", "8c", 0.1357, 0.1357, 0.1357], ["Si", "12d", 0.25, 0.5, 0], ["Si", "24g", 0.0847, 0.0847, 0.3567]], "relaxed_in": "r²SCAN", "starting_structure": "a calculated one from the Alexandria database"}, "ground_state": {"method": "r²SCAN", "program": "dft", "energy_above_hull_meV_per_atom": 108, "magnetic_order": "none"}, "notes_on_the_results": {"notes": ["Miller's ratio is the powder's d over the cube of the mean linear susceptibility. The run bounds its own numerical error at 0.03 pm/V in an entry of d.", "The remaining notes are on the crystal's structure and ground state.", "Another structure of this formula, a measured one (COD 4104917) in space group Fd-3m, lies 108 meV per atom below the crystal."]}, "run_times": {"this_property": ["r²SCAN DFPT Raman tensors and χ⁽²⁾ with their ground state (23 atoms, 3×3×3 k-mesh, 5×5×5 k-mesh for the density and further k-points of its own for the field's response): 3.3 min on 16 vCPUs (Intel Xeon)."]}}